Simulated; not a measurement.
{"formula": "LiScMgPt", "space_group": "F-43m", "property": "plasma frequency and Fermi velocity", "method": {"name": "r²SCAN", "program": "The DFT code and BoltzTraP2 26.3.1", "known_error": "In our tests on 28 metals, its plasma frequencies missed the measured ones by 13% in the median and were mostly too high, most of all in the magnets Fe and FeSn, at 1.7 and 2.6 times the measured."}, "notes": ["BoltzTraP2 interpolated the bands from 104 irreducible k-points. The sums over the Fermi surface are at 300 K, without spin–orbit coupling. The plasma frequency is Drude's, unscreened. All electrons are taken to have one mean free path λ, which isn't calculated. Correlations that make electrons heavier are left out."], "values": {"plasma_frequency_eV": 3.89, "rms_fermi_velocity_1e5_m_per_s": 3.2, "resistivity_times_mean_free_path_1e-16_ohm_m2": 12.1}, "structure": {"cell": {"a": 6.489}, "sites": [["Li", "4a", 0, 0, 0], ["Sc", "4c", 0.25, 0.25, 0.25], ["Mg", "4d", 0.75, 0.75, 0.75], ["Pt", "4b", 0.5, 0.5, 0.5]], "relaxed_in": "r²SCAN", "starting_structure": "a calculated one from the Alexandria database"}, "ground_state": {"method": "r²SCAN", "program": "dft", "energy_above_hull_meV_per_atom": 21, "magnetic_order": "none"}, "notes_on_the_results": {"notes": ["On their own k-mesh, these sums have 0.96 states per eV and atom at the Fermi level."]}, "run_times": {"this_property": ["r²SCAN single point with band energies, 3 runs (4 atoms, 9×9×9 k-mesh): from 9 s (bands at 47 k-points) to 19 s (bands at 320 k-points) on 4 vCPUs (Intel Xeon), summing to 40 s.", "BoltzTraP2, band interpolation and Boltzmann transport, 2 runs (4 atoms, 3 bands): 6 s (47 irreducible k-points) and 6 s (104 irreducible k-points) on 4 vCPUs (Intel Xeon).", "Together these used 3.5 vCPU-minutes."]}}